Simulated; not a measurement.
{"formula": "La2Pd2Ga", "space_group": "P4/mbm", "property": "orbital make-up of the electronic states", "method": {"name": "r²SCAN, with Löwdin's projections of the states", "program": "our DFT code", "known_error": "In our tests on 61 crystals, our DFT code and VASP agreed within 0.05 eV on a centre and 1 point on a share nine times in ten, but another choice of orbitals often changes a share by 10 to 60% of itself, and typically moves a centre by 0.1 eV, or by 0.3 for an early metal's d and 0.7 for a metal's p."}, "notes": ["Our DFT code projects the states on free atoms' orbitals, made orthogonal by Löwdin's method, and our own script averages over energy, so counts and shares are approximate.", "A shell's centre is the mean energy of the middle 80% of its filled states, over all its element's atoms, and its marks are the means around their 10% and 90% points. Its count includes its share of the bonds, so a formally empty shell has one too.", "Energies are from the Fermi level, and states are counted down to −12 eV, or −17 for La 5d, Ga 4s and Ga 4p. A shell may have gaps between its marks, so its centre is a mean and needn't be a level. Weight in a distant band can pull a mark far out, and the centre too.", "Densities of states are of both spins, and are converged to about 5%, except beside narrow peaks and in dips. Those at the Fermi level are averaged over about 0.1 eV, so beside a steep edge they take in its tail.", "The rest of the states lies in shells that aren't named, such as most elements' outer s, or in no orbital, as between the atoms. Most metals' empty p shells aren't projected on, so their neighbours' counts and shares take in part of that weight.", "The d shell of La is wide enough to take in part of the neighbours' states, so its weight in the filled states and at the Fermi level can be too high.", "The f shell of La is empty in the free atom, so its count is mixed in from other states, and its weight in the filled states and at the Fermi level depends much on the projection."], "structure": {"cell": {"a": 7.73, "c": 3.97}, "sites": [["La", "4g", 0.1811, 0.6811, 0], ["Pd", "4h", 0.372, 0.872, 0.5], ["Ga", "2b", 0, 0, 0.5]], "relaxed_in": "r²SCAN", "starting_structure": "a calculated one from the Alexandria database"}, "values": {"filled_shells": {"La 5d": {"electrons_per_atom": 2.1, "centre_eV": -2.35, "lower_mark_eV": -5.0, "upper_mark_eV": -0.3}, "La 4f": {"electrons_per_atom": 0.2, "centre_eV": -2.1, "lower_mark_eV": -4.0, "upper_mark_eV": -0.2}, "Pd 4d": {"electrons_per_atom": 9.2, "centre_eV": -3.43, "lower_mark_eV": -4.2, "upper_mark_eV": -2.5}, "Ga 4s": {"electrons_per_atom": 1.3, "centre_eV": -5.88, "lower_mark_eV": -6.7, "upper_mark_eV": -2.2}, "Ga 4p": {"electrons_per_atom": 2.0, "centre_eV": -1.71, "lower_mark_eV": -3.7, "upper_mark_eV": -0.3}}, "states_at_the_fermi_level_per_eV_per_atom": 0.64, "mean_states_per_eV_per_atom_in_ranges_from_the_fermi_level": {"−1.5 to 0 eV": 0.55, "−0.3 to 0 eV": 0.63, "0 to 0.3 eV": 0.61, "0 to 1.5 eV": 0.68}, "shares_at_the_fermi_level_percent": {"La 5d": 45, "Ga 4p": 24, "Pd 4d": 8, "La 4f": 7, "Ga 4s": 1, "the rest": 15}, "states_at_the_fermi_level_per_eV_per_atom_of_its_element": {"La 5d": 0.72, "La 4f": 0.11, "Pd 4d": 0.13, "Ga 4s": 0.043, "Ga 4p": 0.78}}, "ground_state": {"method": "r²SCAN", "program": "our DFT code", "energy_above_hull_meV_per_atom": 44, "magnetic_order": "none"}, "notes_on_the_results": {"notes": ["Within 1.5 eV of the Fermi level the density of states, per eV and atom and averaged over about 0.1 eV, is highest (0.96) at +1.45 eV. Within 1.5 eV of the Fermi level it is lowest (0.44) at −0.65 eV.", "The remaining notes are on the crystal's structure and ground state.", "Another structure of this formula, one from Alexandria in space group Immm, lies 19 meV per atom below the crystal."]}, "run_times": {"this_property": ["Our DFT code, r²SCAN single point with density of states (10 atoms, 225 k-points, 1,377-point k-mesh for the density of states): 32 s on 16 vCPUs (Intel Xeon)."]}}